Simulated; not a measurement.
{"formula": "Zr6AgBi2", "space_group": "P-62m", "property": "plasma frequency and Fermi velocity", "method": {"name": "r²SCAN", "program": "The DFT code and BoltzTraP2 26.3.1", "known_error": "In our tests on 28 metals, its plasma frequencies missed the measured ones by 13% in the median and were mostly too high, most of all in the magnets Fe and FeSn, at 1.7 and 2.6 times the measured."}, "notes": ["BoltzTraP2 interpolated the bands from 108 irreducible k-points. The sums over the Fermi surface are at 300 K, without spin–orbit coupling. The plasma frequency is Drude's, unscreened. All electrons are taken to have one mean free path λ, which isn't calculated. Correlations that make electrons heavier are left out."], "values": {"plasma_frequency_eV": 2.81, "rms_fermi_velocity_1e5_m_per_s": 3.0, "resistivity_times_mean_free_path_1e-16_ohm_m2": 19.4, "lowest_plasma_frequency_eV": 1.57, "highest_plasma_frequency_eV": 4.33, "resistivity_times_mean_free_path_along_best_axis_1e-16_ohm_m2": 8.46, "resistivity_times_mean_free_path_along_worst_axis_1e-16_ohm_m2": 54.8}, "structure": {"cell": {"a": 7.911, "c": 3.843}, "sites": [["Zr", "3f", 0.4019, 0, 0], ["Zr", "3g", 0.7507, 0, 0.5], ["Ag", "1a", 0, 0, 0], ["Bi", "2d", "1/3", "2/3", 0.5]], "relaxed_in": "r²SCAN", "starting_structure": "a calculated one from the Alexandria database"}, "ground_state": {"method": "r²SCAN", "program": "dft", "energy_above_hull_meV_per_atom": 23, "magnetic_order": "none"}, "notes_on_the_results": {"notes": ["The plasma frequency is 1.57 eV in the ab plane and 4.33 along c, with a root mean square of 2.81. On their own k-mesh, these sums have 0.78 states per eV and atom at the Fermi level.", "The resistivity times λ is 54.8 × 10⁻¹⁶ Ω m² in the ab plane and 8.46 along c, with a harmonic mean of 19.4."]}, "run_times": {"this_property": ["r²SCAN single point with band energies (9 atoms, 250 k-points, bands at 49 k-points): 33 s on 4 vCPUs (AMD EPYC).", "r²SCAN single point with band energies, 2 runs (9 atoms, 250 k-points): 12 s (bands at 108 k-points) and 23 s (bands at 320 k-points) on 16 vCPUs (AMD EPYC).", "BoltzTraP2, band interpolation and Boltzmann transport, 2 runs (9 atoms, 9 bands): 3 s (49 irreducible k-points) and 3 s (108 irreducible k-points) on 4 vCPUs (AMD EPYC).", "Together these used 12 vCPU-minutes."]}}